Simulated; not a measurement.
{"formula": "YbRh", "space_group": "Pm-3m", "property": "relaxed structure and formation energy", "method": {"name": "r²SCAN", "program": "our DFT code", "known_error": "On alloys and other crystals with few anions or none in our tests, it missed measured formation enthalpies by 0.05 eV per atom and volumes by 1.5% on average."}, "notes": ["A learned potential took the relaxation's first steps, and DFT finished it. No distortion of lower symmetry was looked for, except any that an order of spins or orbitals brings, so the crystal may be unstable against one.", "The values with spin–orbit coupling rest on a further run, with no atom moved and the spins started along c. All the others leave it out. In our tests on six compounds, our DFT code and VASP differed by 0.01 eV per atom on average in the coupling's effect on the formation energy.", "The hull is built from a list of measured and predicted phases of these elements, in the same method. Most of those were relaxed by a learned potential and then loosely by DFT, which in a few left the potential's cell as it was.", "In our tests the cohesive energies of 22 transition metals missed by 0.4 eV per atom on average, and a compound carries its elements' errors in proportion.", "The states at the Fermi level are averaged over about 0.1 eV.", "The formation energy is relative to fcc Yb and fcc Rh.", "r²SCAN binds trivalent Yb too weakly, by about 0.6 eV for each Yb atom beyond its usual error, and divalent YbCl₂ by 0.4, in our tests against measurement. It also puts Yb's filled 4f levels too high, which narrows the gap of a compound of divalent Yb or closes it.", "r²SCAN can give a metal moments that are too large, or that the real one lacks, and can choose the wrong order."], "caution": "Some of these results are doubtful; see the notes after them.", "structure": {"cell": {"a": 3.361}, "sites": [["Yb", "1a", 0, 0, 0], ["Rh", "1b", 0.5, 0.5, 0.5]], "relaxed_in": "r²SCAN", "before_relaxation": {"source": "a calculated one from the Materials Project", "space_group": "Pm-3m", "cell": {"a": 3.321}, "sites": [["Yb", "1a", 0, 0, 0], ["Rh", "1b", 0.5, 0.5, 0.5]]}}, "values": {"formation_energy_eV_per_atom": -0.697, "energy_above_hull_meV_per_atom": 0, "cohesive_energy_eV_per_atom": 4.43, "band_gap_eV": 0.0, "states_at_fermi_level_per_eV_per_atom": 1.82, "unenhanced_sommerfeld_coefficient_mJ_per_K2_per_mol_of_atoms": 4.28, "density_g_per_cm3": 12.07, "volume_Å3_per_atom": 18.98, "magnetic_order": "ferromagnetic", "kind_of_order_is_decided_in_this_method": true, "net_moment_μB_per_formula_unit": 0.58, "formation_energy_with_spin_orbit_eV_per_atom": -0.748, "band_gap_with_spin_orbit_eV": 0.0, "states_at_fermi_level_with_spin_orbit_per_eV_per_atom": 2.03, "dimensions_of_bonding": 3, "is_polar": false, "nearest_neighbours_Å": {"Yb–Rh": 2.91}, "neighbours": {"Yb": "8 Rh at 2.91 Å and 6 Yb at 3.36 Å", "Rh": "8 Yb at 2.91 Å and 6 Rh at 3.36 Å"}, "lowest_mixture_of_other_formulas": [{"formula": "Yb5Rh3", "space_group": "P4/ncc", "share_of_atoms": 0.571, "formation_energy_eV_per_atom": -0.615, "structure_is_by_analogy": true}, {"formula": "YbRh2", "space_group": "Fd-3m", "share_of_atoms": 0.429, "formation_energy_eV_per_atom": -0.643, "structure_is_from": "the Materials Project"}], "energy_above_that_mixture_meV_per_atom": -70}, "notes_on_the_results": {"notes": ["Learned potentials relaxed some other structures of this formula and put them higher, and DFT didn't calculate them. The nearest is in space group Cmcm, and is estimated to lie about 160 meV per atom higher.", "The relaxed crystal is itself among the listed phases, one from the Materials Project, and the Materials Project or the COD lists a sample in its space group.", "Spin–orbit coupling's change in the states at the Fermi level is so large that it may come from a sharp peak in the density of states, and is then unreliable."]}, "run_times": {"relaxation_and_ground_state": ["Our DFT code, r²SCAN single point, 6 runs: from 3 s (2 atoms, 2,048 k-points, light settings) to 79 s (4 atoms, 1,024 k-points, spin-polarised, light settings) on 4 vCPUs (AMD EPYC), summing to 2.3 min.", "Our DFT code, r²SCAN single point, 2 runs (8 atoms, spin-polarised): 35 s (512 k-points, light settings) and 1.8 min (1,728 k-points) on 16 vCPUs (AMD EPYC).", "Our DFT code, r²SCAN relaxation, 3 runs (2 atoms, spin-polarised): from 56 s (6,912 k-points, 2 steps) to 68 s (2,000 k-points, 6 steps) on 4 vCPUs (AMD EPYC), summing to 3.1 min.", "Our DFT code, r²SCAN relaxation (4 atoms, 3,456 k-points, spin-polarised, 4 steps): 1.7 min on 16 vCPUs (AMD EPYC).", "Our DFT code, r²SCAN single point with band energies (2 atoms, 6,912 k-points, bands at 190 k-points, spin-polarised): 35 s on 4 vCPUs (AMD EPYC).", "Our DFT code, r²SCAN single point with density of states (2 atoms, 3,456 k-points, spin-polarised): 30 s on 4 vCPUs (AMD EPYC).", "Our DFT code, r²SCAN+SOC single point with density of states (2 atoms, 3,456 k-points): 4.5 min on 4 vCPUs (AMD EPYC).", "Together these used 1.8 vCPU-hours."]}}